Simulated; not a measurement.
{"material": "amorphous SiO₂/largely crystalline HfO₂ with an oxide layer of 75% Gd and 25% Lu", "family": "dipole layers between amorphous silica and largely crystalline hafnia", "design": {"dopant": "Gd", "codopant": "Lu", "share": 25}, "added_cations_1e14_per_cm2": {"Gd": 5.44, "Lu": 1.81}, "method": "Learned potentials made this structure. NEP89 quenched the two films, and PET-MAD relaxed them, and then, with every mass set to 25 u, melted the middle of the stack at 5000 K, held it at 3200 K for 4.5 ps, cooled it to 1400 K in 9 ps and then to 100 K, and relaxed it. r²SCAN in VASP at 420 eV (PAW, Γ point, dipole correction) then relaxed it for up to 12 steps, towards 0.12 eV/Å. Atoms tagged 0 stayed where the potentials put them, and those tagged 2 moved as one body. A threshold shift is the vacuum step of a blank, which is the same stack with a layer of HfO₂, less this stack's. The learned potential is poor for open 4f shells, so it melted Y in place of Gd, and only the DFT relaxation tells the two apart. There Gd is trivalent, with its 4f electrons held in the core, so their levels are left out of the gap. Our DFT code has no PAW file of Eu, Gd or Yb with 4f in the core, so VASP calculated these cells. The undoped ones are our DFT code's.", "check_against_measurements": "This method missed its check: for six elements, differences between mean shifts were 0.32 V off, where 0.25 was allowed and predicting no change gives 0.44. That supports a large change's direction, and not its size. The other quantities are unchecked. Measured with Gd alone, in other stacks: about −0.35 V from a cap of unknown dose, though +0.11 V without the gate's silicon overlayer (Caraveo-Frescas et al., Applied Physics Letters, 2012). No measured shift was compared for Lu.", "limits": "There is no silicon channel, gate metal or fixed charge, and the layer was put at the interface by hand. The potentials have no explicit long-range electrostatics. PET-MAD's energies favour large dipoles more than r²SCAN's do, so it probably exaggerates differences between layers. The slab's free faces can set its gap. The melt's height is fixed by an assumed volume for each oxide, which the added thickness mostly repeats.", "note": "This is one small glass. Its step scatters from glass to glass by 0.6 to 1.2 V, depending on the layer, so only the mean of many is a prediction. A state's shares are of its weight inside VASP's PAW spheres, and another division would give other shares.", "zero_of_the_shifts": "The blank only adds HfO₂ to HfO₂, which should shift nothing, yet its vacuum step lies 0.26 ± 0.05 V from that of the stack with no layer, for an unknown cause. So the zero of these shifts is unsure by about that much, and those from the blank were mostly more negative than the measured ones.", "threshold_shift_of_all_cells_V": {"mean": -0.464, "standard_error": 0.085, "cells": 128, "mean_from_the_stack_with_no_layer": -0.2}, "r2SCAN": {"vacuum_step_hafnia_less_silica_eV": -0.978, "slab_gap_eV": 3.932, "highest_filled_state_shares": {"O": 0.93, "Si": 0.0, "Hf": 0.05, "Gd": 0.01, "Lu": 0.01}, "lowest_empty_state_shares": {"O": 0.14, "Si": 0.0, "Hf": 0.85, "Gd": 0.0, "Lu": 0.0}, "threshold_shift_V": -0.813, "largest_force_left_eV_per_angstrom": 0.375, "dopants": {"Gd": {"effective_coordination_number": 5.24, "oxygen_bond_angstrom": 2.298, "share_of_its_oxygens_on_Si": 0.35, "share_of_its_oxygens_on_Hf": 0.69}, "Lu": {"effective_coordination_number": 4.86, "oxygen_bond_angstrom": 2.146, "share_of_its_oxygens_on_Si": 0.6, "share_of_its_oxygens_on_Hf": 0.3}}, "Si_O_Si_bridges": 42, "oxygens_on_one_Si": 12, "O_O_bonds": 0}, "structure_from_the_learned_potentials": {"cell_angstrom": [10.5, 10.5, 29.0], "elements": "O O Si O Si O Si O O O O Si O Si O O Si O O O O O O Si O O O O Si O O O Si Si Si O O Si O O Si O Si O O Si Si O O Si O Si Si O Si Si O O O O O O O O O O O Si O O Si Si Hf O O Hf O Hf Hf O O O O O O Hf O Hf O O O O O Hf Hf O Hf Hf O O Hf Hf O O Hf Hf Hf O O Hf O Hf O O O O O O Hf Hf O O O Hf O Hf O O O O O O O O O O O O Hf O O O Hf Hf O Gd Gd Gd O Gd O O O O O O Gd O Lu Lu O O Gd O", "tags": "11100011000100101010111111001111011110100100110001010000101110011011010122222211221222221121222212211121121121211122221212121121112111112112112111111111111111111111", "positions_angstrom": [[8.401, 1.432, 12.481], [2.98, 5.227, 9.842], [0.962, 6.108, 10.718], [10.055, 2.446, 8.871], [4.059, 4.326, 5.921], [10.076, 6.903, 7.713], [4.778, 5.695, 13.815], [8.107, 4.111, 13.01], [9.13, 8.247, 5.834], [6.52, 6.773, 7.676], [8.006, 0.011, 5.766], [4.863, 9.622, 10.802], [5.602, 4.932, 5.855], [1.937, 6.441, 5.613], [1.366, 7.311, 9.62], [5.473, 0.71, 6.504], [7.817, 5.645, 13.597], [7.048, 4.171, 7.908], [7.646, 6.577, 12.254], [9.766, 10.467, 7.619], [9.091, 0.47, 10.142], [5.384, 8.317, 9.712], [3.532, 8.916, 11.447], [3.422, 1.631, 9.331], [5.451, 5.128, 9.602], [10.002, 6.699, 11.195], [3.003, 5.303, 5.075], [2.064, 6.485, 7.238], [9.768, 0.938, 11.562], [7.091, 3.123, 10.656], [4.411, 2.911, 9.353], [8.888, 6.194, 14.635], [3.913, 1.186, 6.348], [8.445, 6.631, 10.846], [6.919, 4.343, 9.545], [4.225, 0.417, 10.018], [1.974, 6.572, 11.878], [9.46, 9.825, 6.129], [8.119, 5.308, 9.984], [7.665, 1.368, 7.961], [1.809, 9.397, 5.871], [7.965, 7.816, 9.824], [6.841, 5.403, 6.852], [6.835, 9.361, 7.88], [6.349, 5.641, 14.387], [0.573, 2.972, 10.057], [6.793, 7.977, 8.735], [0.389, 10.054, 5.345], [3.007, 0.001, 5.638], [4.813, 2.798, 13.839], [3.948, 2.685, 5.629], [4.023, 4.438, 8.977], [1.074, 7.456, 8.074], [0.328, 6.162, 5.308], [9.141, 1.09, 8.635], [9.542, 6.713, 6.186], [3.917, 1.45, 13.846], [3.537, 4.511, 7.402], [4.83, 6.635, 12.571], [6.167, 2.387, 13.066], [0.595, 4.589, 10.195], [3.166, 1.264, 7.793], [1.465, 8.93, 7.433], [10.418, 2.433, 11.433], [6.062, 9.964, 11.777], [2.218, 7.992, 5.108], [0.311, 10.411, 12.143], [7.493, 2.824, 12.224], [8.254, 5.712, 6.073], [2.005, 2.191, 9.913], [6.946, 0.243, 7.01], [3.991, 0.099, 14.867], [9.71, 8.702, 23.488], [2.706, 2.205, 21.919], [7.955, 4.609, 23.914], [7.959, 0.795, 22.399], [9.704, 2.207, 21.916], [4.457, 0.795, 22.402], [2.202, 6.936, 16.085], [7.91, 0.881, 20.332], [2.706, 7.453, 21.902], [0.958, 9.847, 23.92], [9.825, 6.14, 18.242], [7.961, 9.851, 23.92], [9.708, 4.926, 22.1], [6.209, 8.704, 23.492], [6.207, 10.18, 22.11], [0.96, 6.041, 22.382], [1.085, 7.49, 14.402], [1.061, 6.028, 20.254], [4.455, 9.851, 23.925], [7.878, 6.462, 20.188], [9.713, 7.453, 21.9], [2.708, 3.458, 23.5], [6.207, 3.462, 23.495], [7.956, 2.165, 23.871], [2.621, 1.863, 19.76], [9.706, 3.46, 23.498], [9.709, 10.18, 22.104], [6.255, 6.286, 17.948], [4.492, 10.071, 18.152], [6.367, 2.327, 16.614], [4.459, 2.163, 23.876], [6.304, 0.799, 18.087], [6.054, 7.372, 19.639], [0.958, 0.794, 22.398], [9.523, 2.08, 19.734], [0.836, 1.227, 20.288], [0.958, 7.405, 23.858], [1.041, 5.039, 18.414], [0.958, 4.603, 23.916], [9.648, 8.046, 15.165], [3.606, 8.653, 16.914], [4.486, 6.3, 20.277], [6.208, 4.927, 22.094], [7.961, 7.411, 23.853], [6.203, 2.206, 21.915], [2.71, 4.924, 22.102], [2.712, 7.547, 19.805], [7.959, 6.044, 22.38], [1.606, 4.948, 16.37], [4.459, 4.608, 23.916], [4.301, 8.82, 19.732], [2.708, 8.702, 23.49], [7.705, 8.483, 15.935], [7.987, 9.932, 17.41], [0.954, 2.16, 23.873], [0.708, 8.065, 16.756], [7.973, 3.464, 16.507], [9.046, 1.156, 18.005], [6.21, 7.456, 21.901], [8.716, 8.887, 18.885], [10.27, 3.484, 18.506], [7.48, 0.918, 15.602], [9.809, 10.095, 16.142], [7.959, 3.414, 19.92], [4.462, 7.41, 23.853], [2.541, 3.44, 18.59], [6.384, 2.1, 19.809], [2.708, 10.178, 22.106], [2.62, 0.453, 18.369], [4.507, 1.171, 20.155], [4.458, 6.042, 22.381], [9.849, 7.551, 19.719], [2.534, 9.898, 14.675], [2.809, 3.026, 16.429], [1.643, 8.8, 12.757], [7.202, 10.081, 13.656], [6.162, 8.841, 18.022], [9.558, 1.916, 16.063], [5.884, 3.33, 18.297], [4.01, 6.331, 15.116], [2.56, 6.476, 18.12], [5.245, 9.591, 14.675], [4.2, 0.862, 16.335], [4.987, 3.196, 15.42], [5.704, 7.588, 16.221], [1.218, 1.74, 16.083], [1.448, 10.092, 16.674], [3.903, 6.852, 10.813], [1.05, 8.604, 19.667], [4.206, 4.209, 13.317], [7.932, 4.878, 18.302], [9.046, 8.992, 13.603]]}, "structure_after_r2SCAN": {"cell_angstrom": [10.5, 10.5, 29.0], "elements": "O O Si O Si O Si O O O O Si O Si O O Si O O O O O O Si O O O O Si O O O Si Si Si O O Si O O Si O Si O O Si Si O O Si O Si Si O Si Si O O O O O O O O O O O Si O O Si Si Hf O O Hf O Hf Hf O O O O O O Hf O Hf O O O O O Hf Hf O Hf Hf O O Hf Hf O O Hf Hf Hf O O Hf O Hf O O O O O O Hf Hf O O O Hf O Hf O O O O O O O O O O O O Hf O O O Hf Hf O Gd Gd Gd O Gd O O O O O O Gd O Lu Lu O O Gd O", "tags": "11100011000100101010111111001111011110100100110001010000101110011011010122222211221222221121222212211121121121211122221212121121112111112112112111111111111111111111", "positions_angstrom": [[8.256, 1.272, 12.423], [2.89, 5.244, 9.765], [0.958, 5.992, 10.652], [10.055, 2.446, 8.871], [4.059, 4.326, 5.921], [10.076, 6.903, 7.713], [4.469, 5.234, 13.55], [7.89, 3.859, 12.891], [9.13, 8.247, 5.834], [6.52, 6.773, 7.676], [8.006, 0.011, 5.766], [4.792, 9.55, 10.755], [5.602, 4.932, 5.855], [1.937, 6.441, 5.613], [1.321, 7.291, 9.629], [5.473, 0.71, 6.504], [7.548, 5.318, 13.544], [7.048, 4.171, 7.908], [7.577, 6.407, 12.292], [9.766, 10.467, 7.619], [9.046, 0.434, 10.105], [5.347, 8.278, 9.641], [3.464, 8.841, 11.362], [3.384, 1.588, 9.348], [5.41, 5.08, 9.588], [9.985, 6.621, 11.174], [3.003, 5.303, 5.075], [2.064, 6.485, 7.238], [9.648, 0.885, 11.56], [6.985, 2.961, 10.532], [4.313, 2.905, 9.397], [8.534, 5.745, 14.714], [3.913, 1.186, 6.348], [8.401, 6.519, 10.882], [6.865, 4.269, 9.534], [4.23, 0.397, 10.006], [1.937, 6.416, 11.842], [9.46, 9.825, 6.129], [8.077, 5.187, 10.043], [7.665, 1.368, 7.961], [1.809, 9.397, 5.871], [7.915, 7.723, 9.873], [6.841, 5.403, 6.852], [6.835, 9.361, 7.88], [6.027, 5.215, 14.216], [0.544, 2.889, 10.092], [6.793, 7.977, 8.735], [0.389, 10.054, 5.345], [3.007, 0.001, 5.638], [4.478, 2.356, 13.504], [3.948, 2.685, 5.629], [3.975, 4.425, 8.98], [1.074, 7.456, 8.074], [0.328, 6.162, 5.308], [9.141, 1.09, 8.635], [9.542, 6.713, 6.186], [3.716, 0.924, 13.431], [3.537, 4.511, 7.402], [4.706, 6.278, 12.409], [5.929, 2.124, 12.856], [0.562, 4.498, 10.167], [3.166, 1.264, 7.793], [1.465, 8.93, 7.433], [10.335, 2.364, 11.444], [6.042, 9.81, 11.697], [2.218, 7.992, 5.108], [0.107, 10.322, 12.178], [7.28, 2.58, 12.105], [8.254, 5.712, 6.073], [1.955, 2.081, 9.956], [6.946, 0.243, 7.01], [3.702, -0.409, 14.465], [9.095, 8.09, 23.178], [2.091, 1.593, 21.61], [7.34, 3.997, 23.605], [7.344, 0.183, 22.09], [9.089, 1.595, 21.607], [3.842, 0.183, 22.093], [1.879, 6.445, 15.875], [7.302, 0.374, 20.044], [2.092, 6.841, 21.593], [0.343, 9.235, 23.61], [9.366, 5.711, 17.885], [7.346, 9.239, 23.611], [9.093, 4.313, 21.79], [5.594, 8.092, 23.182], [5.592, 9.568, 21.801], [0.345, 5.428, 22.073], [0.714, 6.886, 14.286], [0.45, 5.448, 19.966], [3.84, 9.238, 23.616], [7.312, 5.93, 19.869], [9.098, 6.841, 21.59], [2.094, 2.846, 23.191], [5.592, 2.849, 23.186], [7.341, 1.553, 23.562], [2.026, 1.237, 19.474], [9.091, 2.847, 23.189], [9.094, 9.567, 21.794], [5.666, 5.703, 17.644], [4.052, 9.486, 17.824], [5.776, 1.723, 16.331], [3.844, 1.551, 23.566], [5.846, 0.218, 17.831], [5.456, 6.758, 19.323], [0.343, 0.182, 22.089], [8.886, 1.59, 19.462], [0.22, 0.681, 19.959], [0.343, 6.792, 23.549], [0.515, 4.509, 18.12], [0.343, 3.991, 23.606], [9.402, 7.573, 15.135], [3.268, 8.055, 16.566], [3.888, 5.711, 19.99], [5.593, 4.314, 21.785], [7.346, 6.799, 23.544], [5.588, 1.594, 21.606], [2.095, 4.311, 21.792], [2.149, 7.016, 19.558], [7.344, 5.432, 22.071], [1.212, 4.442, 16.16], [3.844, 3.995, 23.607], [3.765, 8.218, 19.366], [2.093, 8.089, 23.181], [7.347, 8.093, 15.557], [7.53, 9.456, 17.143], [0.339, 1.548, 23.563], [0.446, 7.706, 16.553], [7.316, 2.932, 16.31], [8.532, 0.643, 17.786], [5.595, 6.844, 21.592], [8.304, 8.362, 18.538], [9.602, 3.01, 18.157], [7.061, 0.417, 15.399], [9.418, 9.671, 15.949], [7.23, 2.866, 19.46], [3.846, 6.798, 23.544], [1.863, 2.898, 18.466], [5.714, 1.536, 19.495], [2.093, 9.566, 21.797], [2.183, -0.092, 18.005], [3.912, 0.521, 19.905], [3.843, 5.43, 22.072], [9.32, 7.018, 19.459], [2.201, 9.452, 14.373], [2.498, 2.608, 16.322], [1.016, 8.404, 12.67], [7.112, 9.582, 13.571], [5.742, 8.282, 17.742], [9.134, 1.572, 15.938], [4.816, 2.515, 17.93], [3.607, 5.782, 14.827], [2.015, 5.957, 17.901], [4.953, 9.064, 14.349], [3.88, 0.298, 15.981], [4.521, 2.719, 15.097], [5.331, 7.096, 15.858], [0.838, 1.348, 15.886], [1.074, 9.74, 16.271], [3.814, 6.862, 10.742], [0.495, 8.06, 19.547], [3.922, 3.786, 12.949], [7.495, 4.454, 17.934], [9.156, 8.492, 13.454]]}, "run_times": ["melt and quench of 2 cells with the learned potential PET-MAD, 64 runs (164 atoms): 1,991 to 5,593 s each on 4 vCPUs (AMD EPYC, Intel Xeon).", "r²SCAN relaxation in VASP, 128 runs (164 atoms): 2,190 to 6,919 s each on 16 vCPUs (AMD EPYC, Intel Xeon).", "a step, with no result as it stopped with an error, 8 runs: 3,705 to 4,633 s each on 16 vCPUs (AMD EPYC, Intel Xeon)."]}